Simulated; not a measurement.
{"property": "formation energy and charge levels of a defect in a 2D semiconductor or insulator", "host": "monolayer MoTe₂ (2H)", "formula": "MoTe2", "defect": "Sb on a site of Mo", "symbol": "Sb_Mo", "series": ["Atoms on a site of Mo, in monolayer MoTe₂, with what is put in changing", "Monolayers with Sb on the site of a cation, with the host changing"], "method": "Plane-wave PAW DFT in our DFT code, on a free-standing monolayer that repeats only in its plane, with no symmetry and no vibrations. r²SCAN+rVV10 made 107 rough relaxations in a cell of 36 sites at one k-point, from different sites, remade bonds, random moves and net spins, and from the lowest neutral shapes among 120 relaxations in the learned potential PET-MAD and in another. r²SCAN+rVV10 relaxed the lowest few at each charge in the main cell of 108 sites at Γ, and HSE06, which has no dispersion here, relaxed the lowest few of those, and each charge's shape at the next. r²SCAN+rVV10 also tried HSE06's lowest. rev-vdW-DF2 relaxed only r²SCAN+rVV10's lowest, or failing that HSE06's. Each of these three functionals has its own lattice, which is held. Forces were brought under 0.025 eV/Å. The charges from −2 to +2 were tried. The screened hybrid is a single point on HSE06's structure. It is r²SCAN with a share of exact exchange that follows the sheet's calculated screening, from 5% at short range to 100% at long range. Spin–orbit coupling is only in the values that name it, which are single points with any moment along the normal. Each listed charge's lowest state in the main cell was tested by our DFT code's search for lower electronic states. A charged cell is corrected to a lone defect by our own form of the dielectric-slab correction (after Komsa and others, Phys. Rev. X 4, 031044), with r²SCAN+rVV10's static polarisabilities and the far atoms' potentials. The large cell has 243 sites.", "lab_check_and_known_error": "This kind missed its lab check for levels, sites and ionisation energies, and passed it for the type of doping. The levels were measured by tunnelling in Mo and W dichalcogenides on substrates, while these sheets are free, and are themselves uncertain by 0.1 to 0.35 eV. With spin–orbit shifts added, HSE06's one-electron levels missed 21 measured depths by 0.30 eV on average (14% of the gap, against a mark of 10%), mostly by being shallower, and ordered 87% of clearly different pairs rightly. Its charge transition levels missed 12 by 0.29 eV (15%), the screened hybrid's by 0.27 (14%), and both ordered only 55% rightly. HSE06 had the measured type of doping in 24 of 26 cases, and the site, shape or spin in 10 of 14, some of them measured on thicker crystals, and two hosts' ionisation energies missed by 3% on average. Before doubtful measurements were set aside those were 25 of 29, 10 of 15 and, for three hosts, 6%. No formation energy was checked against a measurement. In r²SCAN+rVV10, and mostly in Mo and W dichalcogenides, a cell about twice as large moved formation energies and levels by 0.02 eV on average (under 1% of the mean energy or gap), though a shallow carrier's can move by 0.2. In that functional VASP repeated 49 formation energies to 0.02 eV on average (0.7% of their mean size), and 99 levels to under 0.01 eV (0.3% of the gap). In 59 cases from across this kind, a search with three times the starts found an HSE06 state that was over 0.1 eV lower (4% of a typical gap) at 10 of 195 charges, by up to 0.85 eV, though at none in a Mo or W dichalcogenide.", "definitions": "A defect counts as named while its guests stay near their sites and no other atom leaves its own by most of a bond. Other defects of the same atoms, such as swaps, weren't searched in full. Charge transition levels are thermodynamic, between the lowest shapes and spins found at each charge, and include the weakly screened energy of charging a sheet in vacuum. Of the band gaps, only the screened hybrid's and G₀W₀'s have that energy too, so a level just beyond another method's edge (a negative depth) can be inside a free sheet's gap. The screened hybrid's depths can be a few tenths of an eV too large, as its gap is mostly wider than G₀W₀'s and lacks spin–orbit coupling. A substrate or a dielectric would narrow the gap, and make donors and acceptors shallower. A carrier spreads over the cell if its mean weight on the outer half of the atoms is over 60% of that on all. A charge that is only such a carrier isn't counted, and a method that doesn't hold a charge has no value for its levels. A defect that is positive at mid-gap acts as a donor, and one that is negative as an acceptor, while a neutral one may still be a deep trap. There two charges are given where a level lies within 0.1 eV, and a neutral defect's spread carrier counts as given up. The screening length is 2π times the in-plane polarisability. One-electron levels are Kohn–Sham eigenvalues above that method's valence band, aligned by the far atoms with no charge correction. They're among the ten bands on either side of the last filled one, less those that spread over the cell. Without spin or spin–orbit coupling each holds two electrons. HSE06's solid reservoirs have r²SCAN+rVV10's cells, which are scaled to its own minimum unless they hold layers, chains or molecules. In a limit that is rich in one of the host's elements, the monolayer sets the other's, and no further compound is considered. A method in which the monolayer is unstable against its elements has no such limits. Heights count from the bent sheet, and nearest atoms are in Å from the defect's middle, with z along the normal. Moments are Hirshfeld's. A small v is a vacancy.", "notes": ["Sb_Mo(+2) has another spin within 0.05 eV in HSE06, so its spin is undecided.", "Sb_Mo(+2) has opposed moments in HSE06, which favours them, so it may be a broken-symmetry stand-in for the true spin state. Its largest moment is 0.5 μB there, and 0.4 in r²SCAN+rVV10.", "Sb_Mo(+1) is counted, in r²SCAN+rVV10 and the runs that start from it, with a net spin of 2 μB.", "Sb_Mo(+1) has another spin within 0.05 eV in HSE06, so its spin is undecided.", "Sb_Mo(+1) has opposed moments in HSE06, which favours them, so it may be a broken-symmetry stand-in for the true spin state. Its largest moment is 0.5 μB there, and 0.3 in r²SCAN+rVV10.", "Sb_Mo(0) has opposed moments in HSE06, which favours them, so it may be a broken-symmetry stand-in for the true spin state. Its largest moment is 0.6 μB there, and 0.5 in r²SCAN+rVV10.", "Sb_Mo(-1) has opposed moments in HSE06, which favours them, so it may be a broken-symmetry stand-in for the true spin state. Its largest moment is 0.7 μB there, and 0.0 in r²SCAN+rVV10.", "Sb_Mo(-2) is counted, in r²SCAN+rVV10 and the runs that start from it, with another shape. There: One Sb lies 0.42 Å sideways from a site of Mo, with 6 Te at 2.88 (×4) and 3.14 (×2) Å and 2 Mo at 3.27 Å.", "Sb_Mo(-2) has opposed moments in HSE06, which favours them, so it may be a broken-symmetry stand-in for the true spin state. Its largest moment is 0.7 μB there, and 0.6 in r²SCAN+rVV10.", "Sb_Mo(-2) ended with another shape in rev-vdW-DF2 than it started with.", "In the screened hybrid the charge -2 isn't listed as stable, since it's the lowest only at Fermi levels where the perfect sheet itself traps carriers, or within 0.05 eV of those."], "host_values": {"lattice_constants_Å": {"HSE06": [3.512], "r²SCAN+rVV10": [3.54], "rev-vdW-DF2": [3.538]}, "bonds_in_HSE06_Å": {"Mo–Te": [2.7]}, "band_gap_eV": {"HSE06": 1.57, "screened hybrid": 1.9, "r²SCAN+rVV10": 1.17, "rev-vdW-DF2": 1.11, "r²SCAN+rVV10 with spin–orbit coupling": 1.04, "G₀W₀ from r²SCAN, on HSE06's structure": 1.67}, "valence_band_from_the_vacuum_eV": {"HSE06": -5.22, "screened hybrid": -5.4, "r²SCAN+rVV10": -5.08, "rev-vdW-DF2": -5.08, "r²SCAN+rVV10 with spin–orbit coupling": -4.95}, "static_screening_length_in_r²SCAN+rVV10_Å": 67.6, "carriers_trapped_by_the_perfect_sheet": {"about": "In the same cells and methods, the sheet with no defect was searched for a pair of holes or of electrons that traps itself, from joined atoms and broken bonds, and in HSE06 for a single carrier, from a few distortions. A positive depth means that they are lower trapped than in the band, and a negative one that the state is metastable. No barrier to trapping was calculated, and none of this was checked against a measurement.", "states": [{"carriers": "an electron", "structure_in_HSE06": "No bond is made or broken. The largest moment is 0.78 μB, on Mo.", "transition": "(0/-1)", "below_the_conduction_band_eV": {"HSE06": -0.06, "screened hybrid": 0.02}}, {"carriers": "two electrons", "structure_in_HSE06": "No bond is made or broken. The largest moment is 0.80 μB, on Mo.", "transition": "(0/-2)", "below_the_conduction_band_eV": {"HSE06": -0.33, "screened hybrid": -0.24}}]}, "formation_energy_eV_per_formula_unit": {"HSE06": -1.0, "r²SCAN+rVV10": -0.66, "rev-vdW-DF2": -0.53}}, "formation_energy_when_neutral_eV": {"from solid Sb (R-3m) and bcc Mo": {"HSE06": 3.67, "r²SCAN+rVV10": 3.45, "rev-vdW-DF2": 3.38, "r²SCAN+rVV10 in the large cell": 3.43}, "on the two limits": "They are lower bounds, since a guest's own compounds with the host's elements may form first, which can raise them by several eV.", "Mo-rich, with Sb from solid Sb (R-3m)": {"HSE06": 3.67, "r²SCAN+rVV10": 3.45, "rev-vdW-DF2": 3.38}, "Te-rich, with Sb from solid Sb (R-3m)": {"HSE06": 2.67, "r²SCAN+rVV10": 2.79, "rev-vdW-DF2": 2.85}}, "charge_with_the_Fermi_level_at_mid_gap": {"HSE06": "0 or -1", "screened hybrid": "0", "r²SCAN+rVV10": "0", "rev-vdW-DF2": "0 or -1"}, "charges_stable_within_the_gap": {"HSE06": [1, 0, -1], "screened hybrid": [1, 0, -1]}, "charge_transition_levels": [{"transition": "(+2/+1)", "caution": "Some of these results are doubtful; see the notes after them.", "from_the_vacuum_eV": {"HSE06": -5.57, "screened hybrid": -5.53, "r²SCAN+rVV10": -5.61, "rev-vdW-DF2": -5.68, "r²SCAN+rVV10 with spin–orbit coupling": -5.58, "r²SCAN+rVV10 in the large cell": -5.62}, "above_the_valence_band_eV": {"HSE06": -0.35, "screened hybrid": -0.13, "r²SCAN+rVV10": -0.54, "rev-vdW-DF2": -0.6, "r²SCAN+rVV10 with spin–orbit coupling": -0.63, "r²SCAN+rVV10 in the large cell": -0.54}, "below_the_conduction_band_eV": {"HSE06": 1.92, "screened hybrid": 2.03, "r²SCAN+rVV10": 1.71, "rev-vdW-DF2": 1.71, "r²SCAN+rVV10 with spin–orbit coupling": 1.67, "r²SCAN+rVV10 in the large cell": 1.72}, "notes_on_the_results": {"caution": ["At the charge +1, r²SCAN+rVV10 has another shape or spin than HSE06, and rev-vdW-DF2 starts from that."]}}, {"transition": "(+1/0)", "caution": "Some of these results are doubtful; see the notes after them.", "from_the_vacuum_eV": {"HSE06": -5.04, "screened hybrid": -5.0, "r²SCAN+rVV10": -5.03, "rev-vdW-DF2": -5.07, "r²SCAN+rVV10 with spin–orbit coupling": -5.01, "r²SCAN+rVV10 in the large cell": -5.06}, "above_the_valence_band_eV": {"HSE06": 0.17, "screened hybrid": 0.4, "r²SCAN+rVV10": 0.04, "rev-vdW-DF2": 0.01, "r²SCAN+rVV10 with spin–orbit coupling": -0.06, "r²SCAN+rVV10 in the large cell": 0.02}, "below_the_conduction_band_eV": {"HSE06": 1.4, "screened hybrid": 1.5, "r²SCAN+rVV10": 1.13, "rev-vdW-DF2": 1.1, "r²SCAN+rVV10 with spin–orbit coupling": 1.1, "r²SCAN+rVV10 in the large cell": 1.15}, "notes_on_the_results": {"caution": ["At the charge +1, r²SCAN+rVV10 has another shape or spin than HSE06, and rev-vdW-DF2 starts from that."]}}, {"transition": "(0/-1)", "from_the_vacuum_eV": {"HSE06": -4.33, "screened hybrid": -4.3, "r²SCAN+rVV10": -4.36, "rev-vdW-DF2": -4.48, "r²SCAN+rVV10 with spin–orbit coupling": -4.34, "r²SCAN+rVV10 in the large cell": -4.39}, "above_the_valence_band_eV": {"HSE06": 0.88, "screened hybrid": 1.1, "r²SCAN+rVV10": 0.71, "rev-vdW-DF2": 0.6, "r²SCAN+rVV10 with spin–orbit coupling": 0.61, "r²SCAN+rVV10 in the large cell": 0.69}, "below_the_conduction_band_eV": {"HSE06": 0.69, "screened hybrid": 0.8, "r²SCAN+rVV10": 0.46, "rev-vdW-DF2": 0.5, "r²SCAN+rVV10 with spin–orbit coupling": 0.43, "r²SCAN+rVV10 in the large cell": 0.48}}, {"transition": "(-1/-2)", "from_the_vacuum_eV": {"HSE06": -3.57, "screened hybrid": -3.54, "r²SCAN+rVV10": -3.55, "rev-vdW-DF2": -3.59, "r²SCAN+rVV10 with spin–orbit coupling": -3.53, "r²SCAN+rVV10 in the large cell": -3.56}, "above_the_valence_band_eV": {"HSE06": 1.65, "screened hybrid": 1.86, "r²SCAN+rVV10": 1.53, "rev-vdW-DF2": 1.49, "r²SCAN+rVV10 with spin–orbit coupling": 1.41, "r²SCAN+rVV10 in the large cell": 1.52}, "below_the_conduction_band_eV": {"HSE06": -0.08, "screened hybrid": 0.05, "r²SCAN+rVV10": -0.36, "rev-vdW-DF2": -0.38, "r²SCAN+rVV10 with spin–orbit coupling": -0.37, "r²SCAN+rVV10 in the large cell": -0.34}, "notes_on_the_results": {"caution": ["In HSE06 and the screened hybrid the perfect sheet's own level for trapped electrons is deeper than this one or within 0.2 eV of it, so in this step the defect holds them little better, if at all. At the charge -2, r²SCAN+rVV10 has another shape or spin than HSE06, and rev-vdW-DF2 starts from that."]}}], "agreement_of_the_methods": "HSE06, r²SCAN+rVV10 and rev-vdW-DF2 agree on the sign of the formation energy from the elements, and span 0.29 eV, or 8% of the largest. HSE06, screened hybrid, r²SCAN+rVV10 and rev-vdW-DF2 agree on its charge at mid-gap, though a level lies close to there. From the vacuum, the 4 functionals' (+2/+1) levels span 0.15 eV, or 10% of HSE06's gap. From the vacuum, the 4 functionals' (+1/0) levels span 0.07 eV, or 4% of HSE06's gap. From the vacuum, the 4 functionals' (0/-1) levels span 0.18 eV, or 11% of HSE06's gap. From the vacuum, the 4 functionals' (-1/-2) levels span 0.05 eV, or 3% of HSE06's gap.", "states": [{"charge": 2, "method": "HSE06", "net_spin_μB": 1, "structure": "One Sb lies on a site of Mo, with 6 Te at 2.88 Å.", "largest_moments_μB": ["Mo 0.47", "Mo 0.46", "Mo -0.43", "Mo -0.42", "Mo 0.40", "Mo 0.40", "Mo -0.26"], "Bader_charges_e": ["Sb +0.70"], "one_electron_levels_in_the_gap_eV": {"HSE06": ["0.65: up, empty, 54% on Mo, 41% on Te, 5% on Sb", "0.93: up, empty, 56% on Te, 37% on Mo, 7% on Sb", "1.13: up, empty, 69% on Mo, 30% on Te", "1.42: up, empty, 63% on Mo, 34% on Te", "0.60: down, empty, 53% on Mo, 42% on Te, 5% on Sb", "0.77: down, empty, 66% on Mo, 32% on Te", "1.03: down, empty, 53% on Te, 41% on Mo, 6% on Sb", "1.31: down, empty, 67% on Mo, 32% on Te"], "r²SCAN+rVV10 with spin–orbit coupling": ["0.17: empty", "0.21: empty", "0.30: empty", "0.51: empty", "0.58: empty", "0.71: empty", "0.86: empty", "0.97: empty"]}, "charge_correction_eV": 2.54, "nearest_atoms": ["Sb 0.00 0.00 -0.01", "Te 0.00 2.28 1.76", "Te 0.00 2.28 -1.77", "Te -1.97 -1.14 1.76", "Te 1.97 -1.14 1.76", "Te 1.98 -1.14 -1.77", "Te -1.98 -1.14 -1.77", "Mo -1.86 3.24 0.00", "Mo 1.86 3.24 0.00", "Mo 3.74 -0.01 0.00", "Mo 1.87 -3.23 0.00", "Mo -1.88 -3.23 0.00", "Mo -3.74 -0.01 0.00"], "next_states_found": [{"higher_by_eV": {"HSE06": 0.01}, "net_spin_μB": 3, "structure": "One Sb lies on a site of Mo, with 6 Te at 2.88 Å."}, {"higher_by_eV": {"HSE06": 0.15}, "net_spin_μB": 1, "structure": "One Sb lies 0.19 Å along the normal and 0.80 Å sideways from a site of Mo, with 5 Te at 2.79 (×2), 2.81 (×2) and 3.08 Å and 2 Mo at 2.96 Å. From it, that site's other neighbours are 1 Te at 3.67 Å. Its moments are opposed (a broken-symmetry state), so this isn't a true gap between multiplets."}]}, {"charge": 1, "method": "HSE06", "net_spin_μB": 0, "structure": "One Sb lies on a site of Mo, with 6 Te at 2.87 (×4) and 2.90 (×2) Å.", "largest_moments_μB": ["Mo -0.53", "Mo 0.52", "Mo 0.51", "Mo -0.50", "Mo -0.37", "Mo 0.37", "Mo -0.23"], "Bader_charges_e": ["Sb +0.71"], "one_electron_levels_in_the_gap_eV": {"HSE06": ["0.10: up, filled, 68% on Mo, 30% on Te", "0.72: up, empty, 59% on Mo, 37% on Te", "0.96: up, empty, 57% on Te, 36% on Mo, 7% on Sb", "1.30: up, empty, 67% on Mo, 31% on Te", "0.10: down, filled, 68% on Mo, 30% on Te", "0.72: down, empty, 59% on Mo, 37% on Te", "0.96: down, empty, 57% on Te, 36% on Mo, 7% on Sb", "1.30: down, empty, 67% on Mo, 31% on Te"], "r²SCAN+rVV10 with spin–orbit coupling": ["0.03: filled", "0.28: empty", "0.35: empty", "0.49: empty", "0.66 (×2): empty", "0.95: empty", "0.99: empty"]}, "charge_correction_eV": 0.65, "nearest_atoms": ["Sb 0.00 0.00 0.00", "Te 0.01 2.27 1.76", "Te 0.01 2.27 -1.76", "Te 1.97 -1.12 1.76", "Te 1.97 -1.12 -1.76", "Te -1.99 -1.15 1.77", "Te -1.99 -1.15 -1.77", "Mo -1.84 3.24 0.00", "Mo 1.88 -3.21 0.00", "Mo 3.73 -0.03 0.00", "Mo 1.83 3.24 0.00", "Mo -1.89 -3.22 0.00", "Mo -3.74 -0.02 0.00"], "next_states_found": [{"higher_by_eV": {"HSE06": 0.04}, "net_spin_μB": 2, "structure": "One Sb lies on a site of Mo, with 6 Te at 2.89 Å."}, {"higher_by_eV": {"HSE06": 0.05}, "net_spin_μB": 2, "structure": "One Sb lies 0.30 Å along the normal and 0.78 Å sideways from a site of Mo, with 5 Te at 2.79 (×2), 2.82 (×2) and 2.97 Å and 2 Mo at 2.98 Å. From it, that site's other neighbours are 1 Te at 3.74 Å."}]}, {"charge": 0, "method": "HSE06", "net_spin_μB": 1, "structure": "One Sb lies on a site of Mo, with 6 Te at 2.87 (×2) and 2.89 (×4) Å.", "largest_moments_μB": ["Mo 0.61", "Mo 0.61", "Mo -0.56", "Mo -0.56", "Mo 0.53", "Mo 0.52", "Mo 0.17"], "Bader_charges_e": ["Sb +0.73"], "one_electron_levels_in_the_gap_eV": {"HSE06": ["0.05: up, filled, 72% on Mo, 27% on Te", "0.16: up, filled, 70% on Mo, 29% on Te", "0.93: up, empty, 65% on Te, 27% on Mo, 9% on Sb", "1.10: up, empty, 65% on Mo, 32% on Te", "0.09 (×2): down, filled, 68% on Mo, 30% on Te", "0.92: down, empty, 51% on Te, 43% on Mo, 6% on Sb", "1.10: down, empty, 55% on Mo, 41% on Te"], "r²SCAN+rVV10 with spin–orbit coupling": ["0.08: filled", "0.11: filled", "0.47: empty", "0.57: empty", "0.66: empty", "0.78: empty"]}, "nearest_atoms": ["Sb 0.00 0.00 0.01", "Te 1.96 -1.13 -1.76", "Te 1.96 -1.13 1.76", "Te -1.98 -1.15 1.77", "Te 0.00 2.28 -1.77", "Te -1.97 -1.14 -1.77", "Te 0.00 2.29 1.77", "Mo 1.89 -3.20 0.00", "Mo 3.72 -0.04 0.00", "Mo -1.89 -3.21 0.00", "Mo 1.83 3.24 0.00", "Mo -1.80 3.28 0.00", "Mo -3.74 -0.09 0.00"], "next_states_found": [{"higher_by_eV": {"HSE06": 0.1}, "net_spin_μB": 1, "structure": "One Sb lies 0.29 Å along the normal and 0.73 Å sideways from a site of Mo, with 5 Te at 2.79 (×2), 2.81 (×2) and 2.95 Å and 2 Mo at 3.00 and 3.03 Å. From it, that site's other neighbours are 1 Te at 3.73 Å. Its moments are opposed (a broken-symmetry state), so this isn't a true gap between multiplets."}, {"higher_by_eV": {"HSE06": 0.31}, "net_spin_μB": 3, "structure": "One Sb lies on a site of Mo, with 6 Te at 2.92 Å."}]}, {"charge": -1, "method": "HSE06", "net_spin_μB": 0, "structure": "One Sb lies 0.05 Å sideways from a site of Mo, with 6 Te at 2.85 (×2) and 2.88 (×4) Å.", "largest_moments_μB": ["Mo -0.67", "Mo 0.67", "Mo -0.57", "Mo 0.56", "Mo 0.56", "Mo -0.56", "Mo 0.15"], "Bader_charges_e": ["Sb +0.76"], "one_electron_levels_in_the_gap_eV": {"HSE06": ["0.04: up, filled, 69% on Mo, 29% on Te", "0.15: up, filled, 70% on Mo, 29% on Te", "0.35: up, filled, 64% on Mo, 34% on Te", "1.03: up, empty, 61% on Te, 32% on Mo, 8% on Sb", "0.04: down, filled, 69% on Mo, 29% on Te", "0.15: down, filled, 70% on Mo, 29% on Te", "0.35: down, filled, 64% on Mo, 33% on Te", "1.03: down, empty, 61% on Te, 31% on Mo, 8% on Sb"], "r²SCAN+rVV10 with spin–orbit coupling": ["0.19 (×2): filled", "0.27 (×2): filled", "0.70 (×2): empty"]}, "charge_correction_eV": 0.63, "nearest_atoms": ["Sb 0.00 0.00 0.00", "Te 1.93 -1.12 1.78", "Te 1.92 -1.12 -1.78", "Te -2.01 -1.10 -1.75", "Te -0.05 2.28 -1.76", "Te -2.01 -1.10 1.76", "Te -0.05 2.29 1.76", "Mo 3.69 -0.03 0.00", "Mo 1.87 -3.19 0.00", "Mo 1.78 3.27 0.00", "Mo -1.95 -3.18 0.00", "Mo -3.78 -0.02 0.00", "Mo -1.87 3.28 0.00"], "next_states_found": [{"higher_by_eV": {"HSE06": 0.15}, "net_spin_μB": 2, "structure": "One Sb lies on a site of Mo, with 6 Te at 2.91 Å. Its moments are opposed (a broken-symmetry state), so this isn't a true gap between multiplets."}, {"higher_by_eV": {"HSE06": 0.2}, "net_spin_μB": 0, "structure": "One Sb lies 0.20 Å along the normal and 0.74 Å sideways from a site of Mo, with 5 Te at 2.80 (×4) and 2.95 Å and 2 Mo at 3.02 Å. From it, that site's other neighbours are 1 Te at 3.69 Å."}]}, {"charge": -2, "method": "HSE06", "net_spin_μB": 1, "structure": "One Sb lies on a site of Mo, with 6 Te at 2.89 Å.", "largest_moments_μB": ["Mo 0.71", "Mo 0.71", "Mo 0.71", "Mo -0.67", "Mo -0.67", "Mo -0.67", "Te 0.09"], "Bader_charges_e": ["Sb +0.76"], "one_electron_levels_in_the_gap_eV": {"HSE06": ["0.04: up, filled, 68% on Mo, 30% on Te", "0.28 (×2): up, filled, 66% on Mo, 32% on Te", "0.67: up, filled, 62% on Te, 29% on Mo, 8% on Sb", "0.07: down, filled, 68% on Mo, 31% on Te", "0.34 (×2): down, filled, 66% on Mo, 32% on Te", "1.04: down, empty, 61% on Te, 32% on Mo, 8% on Sb"], "r²SCAN+rVV10 with spin–orbit coupling": ["0.01 (×2): filled", "0.05 (×2): filled", "0.17: filled", "0.23: filled", "0.28 (×2): filled", "0.51: filled", "0.89: empty"]}, "charge_correction_eV": 2.6, "nearest_atoms": ["Sb 0.00 0.00 0.00", "Te 0.00 2.26 -1.80", "Te 1.95 -1.14 -1.80", "Te -1.96 -1.12 -1.80", "Te 1.96 -1.14 1.80", "Te -1.97 -1.12 1.80", "Te 0.00 2.26 1.80", "Mo 3.72 -0.06 0.00", "Mo -1.91 -3.19 0.00", "Mo -1.81 3.26 0.00", "Mo 1.92 -3.19 0.00", "Mo 1.80 3.26 0.00", "Mo -3.73 -0.07 0.00"], "next_states_found": [{"higher_by_eV": {"HSE06": 0.03}, "net_spin_μB": 1, "structure": "One Sb lies 0.43 Å sideways from a site of Mo, with 6 Te at 2.87 (×4) and 3.13 (×2) Å and 2 Mo at 3.24 Å. Its moments are opposed (a broken-symmetry state), so this isn't a true gap between multiplets."}, {"higher_by_eV": {"HSE06": 0.19}, "net_spin_μB": 3, "structure": "One Sb lies 0.39 Å sideways from a site of Mo, with 6 Te at 2.88 (×4) and 3.15 (×2) Å and 2 Mo at 3.26 Å."}]}], "lowest_neutral_shapes_of_the_search": [{"method": "r²SCAN+rVV10, roughly, in the small cell", "above_the_lowest_eV": 0.0, "net_spin_μB": 1, "structure": "One Sb lies 0.25 Å along the normal and 0.76 Å sideways from a site of Mo, with 5 Te at 2.80 (×3), 2.85 and 3.00 Å and 2 Mo at 2.99 Å. From it, that site's other neighbours are 1 Te at 3.76 Å."}, {"method": "r²SCAN+rVV10, roughly, in the small cell", "above_the_lowest_eV": 0.07, "net_spin_μB": 1, "structure": "One Sb lies 0.09 Å sideways from a site of Mo, with 6 Te at 2.86 (×3), 2.87 and 2.96 (×2) Å."}, {"method": "r²SCAN+rVV10, roughly, in the small cell", "above_the_lowest_eV": 0.08, "net_spin_μB": 1, "structure": "One Sb lies 0.55 Å sideways from a site of Mo, with 6 Te at 2.84 (×3), 2.85, 3.20 and 3.22 Å and 2 Mo at 3.15 Å."}, {"method": "r²SCAN+rVV10, roughly, in the small cell", "above_the_lowest_eV": 0.57, "net_spin_μB": 5, "structure": "One Sb lies 0.81 Å sideways from a site of Mo, with 4 Te at 2.85 Å and 2 Mo at 3.01 Å. From it, that site's other neighbours are 2 Te at 3.38 Å."}], "run_times": ["r²SCAN+rVV10 single point in our DFT code (36 atoms): 14 s on 4 vCPUs (AMD EPYC).", "r²SCAN+rVV10 rough relaxations of the search, up to eight in turn, in our DFT code, 23 runs (36 atoms): 39 to 1,346 s each on 4 vCPUs (AMD EPYC, Intel Xeon).", "relaxations with a learned potential, and not DFT (36 atoms): 8 s on one shared H100.", "relaxations with the learned potential PET-MAD, and not DFT (36 atoms): 119 s on 16 vCPUs (AMD EPYC).", "r²SCAN+rVV10 single point in our DFT code, 7 runs (108 atoms): 43 to 178 s each on 16 vCPUs (AMD EPYC, Intel Xeon).", "r²SCAN+rVV10 relaxation in our DFT code, 24 runs (108 atoms): 50 to 903 s each on 16 vCPUs (AMD EPYC, Intel Xeon).", "HSE06 single point in our DFT code (108 atoms): 14 s on one H100.", "HSE06 relaxation in our DFT code, 3 runs (108 atoms): 699 to 1,385 s each on 16 vCPUs (Intel Xeon).", "HSE06 relaxation in our DFT code, 17 runs (108 atoms): 11 to 47 s each on one H200.", "HSE06 search for a lower electronic state in our DFT code, 3 runs (108 atoms): 911 to 1,782 s each on 32 vCPUs (AMD EPYC, Intel Xeon).", "r²SCAN+rVV10 search for a lower electronic state in our DFT code, 9 runs (108 atoms): 299 to 4,061 s each on 16 vCPUs (AMD EPYC, Intel Xeon).", "screened hybrid single point in our DFT code (108 atoms): 31 s on one H200.", "screened hybrid single point with a search for a lower electronic state in our DFT code (108 atoms): 3,086 s on 32 vCPUs (AMD EPYC).", "rev-vdW-DF2 single point in our DFT code (108 atoms): 26 s on 16 vCPUs (AMD EPYC).", "rev-vdW-DF2 relaxation with a search for a lower electronic state in our DFT code, 5 runs (108 atoms): 124 to 743 s each on 16 vCPUs (AMD EPYC, Intel Xeon).", "r²SCAN+rVV10 spin–orbit single point in our DFT code (108 atoms): 15 s on one H200.", "r²SCAN+rVV10 spin–orbit single point with a search for a lower electronic state in our DFT code (108 atoms): 1,358 s on 32 vCPUs (Intel Xeon).", "r²SCAN+rVV10 single point in our DFT code (243 atoms): 141 s on 32 vCPUs (AMD EPYC).", "r²SCAN+rVV10 relaxation in our DFT code (243 atoms): 957 s on 32 vCPUs (Intel Xeon).", "HSE06 search for a lower electronic state in our DFT code, 4 runs (108 atoms): 48 to 56 s each on one H200.", "screened hybrid single point with a search for a lower electronic state in our DFT code, 4 runs (108 atoms): 128 to 165 s each on one H200.", "r²SCAN+rVV10 spin–orbit single point with a search for a lower electronic state in our DFT code, 4 runs (108 atoms): 21 to 50 s each on one H200.", "r²SCAN+rVV10 relaxation in our DFT code, 4 runs (243 atoms): 19 to 33 s each on one H200."]}